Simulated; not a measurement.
{"formula": "Y3PdAu2In3", "space_group": "P-62m", "property": "orbital make-up of the electronic states", "method": {"name": "r²SCAN, with Löwdin's projections of the states", "program": "our DFT code", "known_error": "In our tests on 61 crystals, our DFT code and VASP agreed within 0.05 eV on a centre and 1 point on a share nine times in ten, but another choice of orbitals often changes a share by 10 to 60% of itself, and typically moves a centre by 0.1 eV, or by 0.3 for an early metal's d and 0.7 for a metal's p."}, "notes": ["Our DFT code projects the states on free atoms' orbitals, made orthogonal by Löwdin's method, and our own script averages over energy, so counts and shares are approximate.", "A shell's centre is the mean energy of the middle 80% of its filled states, over all its element's atoms, and its marks are the means around their 10% and 90% points. Its count includes its share of the bonds, so a formally empty shell has one too.", "Energies are from the Fermi level, and states are counted down to −12 eV, or −17 for Y 4d, In 5s and In 5p. A shell may have gaps between its marks, so its centre is a mean and needn't be a level. Weight in a distant band can pull a mark far out, and the centre too.", "Densities of states are of both spins, and are converged to about 5%, except beside narrow peaks and in dips. Those at the Fermi level are averaged over about 0.1 eV, so beside a steep edge they take in its tail.", "The rest of the states lies in shells that aren't named, such as most elements' outer s, or in no orbital, as between the atoms. Most metals' empty p shells aren't projected on, so their neighbours' counts and shares take in part of that weight.", "The d shell of Y is wide enough to take in part of the neighbours' states, so its weight in the filled states and at the Fermi level can be too high.", "These states are calculated without spin–orbit coupling, which would split Au 5d and In 5p."], "values": {"filled_shells": {"Y 4d": {"electrons_per_atom": 2.1, "centre_eV": -2.41, "lower_mark_eV": -6.0, "upper_mark_eV": -0.3}, "Pd 4d": {"electrons_per_atom": 9.3, "centre_eV": -3.35, "lower_mark_eV": -4.4, "upper_mark_eV": -2.2}, "Au 5d": {"electrons_per_atom": 9.5, "centre_eV": -5.16, "lower_mark_eV": -5.7, "upper_mark_eV": -4.4}, "In 5s": {"electrons_per_atom": 1.2, "centre_eV": -5.91, "lower_mark_eV": -7.9, "upper_mark_eV": -2.1}, "In 5p": {"electrons_per_atom": 2.4, "centre_eV": -2.51, "lower_mark_eV": -6.0, "upper_mark_eV": -0.4}}, "states_at_the_fermi_level_per_eV_per_atom": 0.43, "mean_states_per_eV_per_atom_in_ranges_from_the_fermi_level": {"−1.5 to 0 eV": 0.55, "−0.3 to 0 eV": 0.5, "0 to 0.3 eV": 0.37, "0 to 1.5 eV": 0.46}, "shares_at_the_fermi_level_percent": {"Y 4d": 48, "In 5p": 29, "Pd 4d": 3, "Au 5d": 3, "In 5s": 2, "the rest": 14}, "states_at_the_fermi_level_per_eV_per_atom_of_its_element": {"Y 4d": 0.62, "Pd 4d": 0.13, "Au 5d": 0.06, "In 5s": 0.029, "In 5p": 0.38}}, "structure": {"cell": {"a": 7.747, "c": 3.873}, "sites": [["Y", "3f", 0.4049, 0, 0], ["Pd", "1a", 0, 0, 0], ["Au", "2d", "1/3", "2/3", 0.5], ["In", "3g", 0.7451, 0, 0.5]], "relaxed_in": "r²SCAN", "starting_structure": "a calculated one from the Open Quantum Materials Database"}, "ground_state": {"method": "r²SCAN", "program": "our DFT code", "energy_above_hull_meV_per_atom": 0, "magnetic_order": "none"}, "notes_on_the_results": {"notes": ["Within 1.5 eV of the Fermi level the density of states, per eV and atom and averaged over about 0.1 eV, is highest (0.84) at −0.45 eV. It stays above half of that from −1.28 to +0.03 eV. Within 1.5 eV of the Fermi level it is lowest (0.26) at +0.55 eV."]}, "run_times": {"this_property": ["Our DFT code, r²SCAN single point with density of states (9 atoms, 324 k-points, 1,700-point k-mesh for the density of states): 28 s on 16 vCPUs (AMD EPYC)."]}}